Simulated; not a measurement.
{"formula": "YGaO3", "space_group": "Pnma", "property": "band gap", "method": {"name": "HSE06, without phonons or spin–orbit coupling, but for the values that name the coupling", "program": "dft"}, "values": {"band_gap_eV": 5.82, "gap_type": "direct", "valence_top_at": "Γ", "conduction_bottom_at": "Γ", "least_direct_gap_eV": 5.82, "band_gap_with_spin_orbit_eV": 5.81}, "structure": {"cell": {"a": 5.535, "b": 7.547, "c": 5.256}, "sites": [["Y", "4c", 0.0671, 0.25, 0.4821], ["Ga", "4a", 0, 0, 0], ["O", "4c", 0.4651, 0.25, 0.6057], ["O", "8d", 0.197, 0.5543, 0.6952]], "relaxed_in": "r²SCAN", "starting_structure": "a calculated one from the Materials Cloud three-dimensional crystals database, as copied in the data set Massive Atomic Diversity"}, "ground_state": {"method": "r²SCAN", "program": "dft", "energy_above_hull_meV_per_atom": 31, "band_gap_eV": 4.81, "magnetic_order": "none"}, "notes_on_the_results": {"notes": ["The gap with spin–orbit coupling is HSE06's, less the 0.01 eV that the coupling takes from the gap in r²SCAN on this structure."], "on_the_method": {"known_error": "In our tests on crystals other than halides to which it gave 4 to 6 eV, HSE06 missed 14 measured band gaps by 0.4 eV on average, nearly always too narrow, and 28 edges of absorption by as much, either way."}}, "run_times": {"this_property": ["HSE06 single point with band energies (20 atoms, 24 k-points, bands at 2 k-points): 57 s on 16 vCPUs (AMD EPYC).", "r²SCAN+SOC single point with band energies (20 atoms, 54 k-points, with a search for the band edges): 3.4 min on 16 vCPUs (Intel Xeon).", "Together these used 70 vCPU-minutes.", "Of these, the runs added for a study of the band edges with spin–orbit coupling used 55 vCPU-minutes."]}}